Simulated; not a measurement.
{"material": "Si₀.₇₅Ge₀.₂₅/Si on Si₀.₇₅Ge₀.₂₅(001)", "family": "junctions of silicon, germanium and tin", "design": {"substrate": "Si0.75Ge0.25", "face": "001", "first": "Si0.75Ge0.25", "second": "Si"}, "junction": "Si₀.₇₅Ge₀.₂₅/Si on Si₀.₇₅Ge₀.₂₅(001)", "substrate": "Si0.75Ge0.25", "face": "001", "method": "VASP. Each layer is strained to the substrate's lattice and relaxed in r²SCAN+rVV10. Its band edges are HSE06's, plus the shift that spin–orbit coupling gives the valence edge in r²SCAN. A superlattice of the two, relaxed in r²SCAN, lines them up. An alloy's conduction edge is the centre of its lowest unfolded valley. Its valence edge comes from the centre of its cell's three top levels, split again by the standard three-band formula, with its parents' calculated splitting under this strain and the cell's own strength of spin–orbit coupling.", "check_against_measurements": {"summary": "Against 19 measured junctions on (001), the barrier for holes missed by 0.10 eV on average, which passed narrowly. Most were measured by only one laboratory each, 17 have pure silicon as one side, and only three differ in tin, by up to 10%. The four barriers for electrons all join silicon to alloys with at most 35% germanium, so those in germanium-rich or tin alloys are unchecked, as are junctions of germanium with its tin alloys, the (110) face and the gaps.", "properties": {"barrier for holes": {"bar": "met", "least_change_taken_as_resolved": "0.2 eV"}, "barrier for electrons": {"bar": "missed, with only four measured junctions against the six needed, though those were 0.05 eV off on average", "least_change_taken_as_resolved": "0.2 eV"}}}, "limits": "The atoms are at rest and the interfaces abrupt. Each layer is taken as coherent and uniform, whether or not it could be grown so. This method's gaps are mostly too small, by up to about 0.3 eV in cubic III–V compounds, 0.5 in cubic II–VI ones and 0.9 in ZnO, so it can close a narrow gap that is really open. Against the centre of the top levels in cells of 256 atoms, in r²SCAN without spin–orbit coupling, an alloy's valence edge was mostly within 0.04 eV, but up to 0.12 too low in alloys of very unlike anions, whose highest, partly localised level lay up to 0.18 above it. The small cell also mixes the valleys, so the conduction edge can lie 0.3 eV above the cell's lowest level, and is then uncertain by about 0.1.", "definition": "A barrier is the step in energy that a carrier meets in passing from the first layer into the second, as the mean of the superlattice's two interfaces. For electrons it is the second layer's conduction edge less the first's, and for holes the first layer's valence edge less the second's.", "barriers_eV": {"HSE06": {"electrons": -0.202, "holes": 0.107}, "HSE06 with spin–orbit coupling": {"electrons": -0.202, "holes": 0.143}}, "alignment_as_calculated": "of type II, with electrons in the second layer and holes in the first, whose edges lie 0.82 eV apart, though its smaller barrier is near enough to zero for the method's error to change the type", "first_layer": {"material": "Si0.75Ge0.25", "cell": "one special quasirandom structure of 32 atoms", "unstrained_a_by_Vegards_law_A": 5.486, "mean_strain_in_plane_percent": 0.0, "strain_along_growth_axis_percent": -0.18, "mean_tensile_stress_in_plane_GPa": 0.2, "mean_bond_lengths_A": {"Ge–Ge": 2.429, "Si–Ge": 2.39, "Si–Si": 2.358}, "band_gap_eV": {"HSE06": 1.059, "HSE06 with spin–orbit coupling": 1.02}, "HSE06_valleys_above_conduction_edge_eV": {"Δ": [0.03, 0.04, 0.0], "X": [0.12, 0.16, 0.09], "L": [0.78, 0.79, 0.78, 0.79], "Γ": [2.09]}, "splitting_of_top_two_valence_bands_from_its_parents_under_this_strain_eV": 0.0, "small_cells_own_highest_level_above_the_valence_edge_eV": 0.005, "structure_before_relaxing": {"cell_A": [[7.758, 0.0, 0.0], [0.0, 7.758, 0.0], [0.0, 0.0, 10.972]], "symbols": ["Si", "Si", "Si", "Ge", "Ge", "Si", "Si", "Si", "Si", "Si", "Si", "Si", "Ge", "Si", "Ge", "Si", "Si", "Si", "Si", "Si", "Ge", "Si", "Si", "Si", "Si", "Ge", "Ge", "Si", "Si", "Ge", "Si", "Si"], "positions_A": [[0.0, 0.0, 0.686], [1.94, 0.0, 2.057], [1.94, 1.94, 3.429], [0.0, 1.94, 4.8], [0.0, 0.0, 6.172], [1.94, 0.0, 7.543], [1.94, 1.94, 8.915], [0.0, 1.94, 10.286], [0.0, 3.879, 0.686], [1.94, 3.879, 2.057], [1.94, 5.819, 3.429], [0.0, 5.819, 4.8], [0.0, 3.879, 6.172], [1.94, 3.879, 7.543], [1.94, 5.819, 8.915], [0.0, 5.819, 10.286], [3.879, 0.0, 0.686], [5.819, 0.0, 2.057], [5.819, 1.94, 3.429], [3.879, 1.94, 4.8], [3.879, 0.0, 6.172], [5.819, 0.0, 7.543], [5.819, 1.94, 8.915], [3.879, 1.94, 10.286], [3.879, 3.879, 0.686], [5.819, 3.879, 2.057], [5.819, 5.819, 3.429], [3.879, 5.819, 4.8], [3.879, 3.879, 6.172], [5.819, 3.879, 7.543], [5.819, 5.819, 8.915], [3.879, 5.819, 10.286]]}, "structure_after_relaxing": {"cell_A": [[7.758, 0.0, 0.0], [0.0, 7.758, 0.0], [0.0, 0.0, 10.953]], "symbols": ["Si", "Si", "Si", "Ge", "Ge", "Si", "Si", "Si", "Si", "Si", "Si", "Si", "Ge", "Si", "Ge", "Si", "Si", "Si", "Si", "Si", "Ge", "Si", "Si", "Si", "Si", "Ge", "Ge", "Si", "Si", "Ge", "Si", "Si"], "positions_A": [[0.004, 0.008, 0.691], [1.947, -0.003, 2.044], [1.967, 1.939, 3.381], [0.002, 1.931, 4.744], [0.004, -0.018, 6.189], [1.944, 0.024, 7.559], [1.944, 1.939, 8.907], [0.011, 1.937, 10.267], [0.024, 3.873, 0.664], [1.943, 3.882, 2.037], [1.944, 5.82, 3.403], [0.031, 5.826, 4.774], [0.025, 3.896, 6.16], [1.967, 3.855, 7.538], [1.947, 5.819, 8.914], [-0.016, 5.822, 10.293], [3.875, 0.003, 0.685], [5.811, 0.023, 2.03], [5.79, 1.919, 3.407], [3.874, 1.955, 4.767], [3.875, 0.006, 6.167], [5.814, -0.003, 7.576], [5.816, 1.92, 8.933], [3.87, 1.933, 10.272], [3.856, 3.877, 0.659], [5.816, 3.854, 2.023], [5.815, 5.84, 3.431], [3.848, 5.802, 4.793], [3.855, 3.872, 6.14], [5.789, 3.883, 7.554], [5.812, 5.839, 8.94], [3.896, 5.826, 10.298]]}}, "second_layer": {"material": "Si", "cell": "four atoms", "unstrained_a_by_Vegards_law_A": 5.432, "mean_strain_in_plane_percent": 0.99, "strain_along_growth_axis_percent": -0.77, "mean_tensile_stress_in_plane_GPa": 1.8, "mean_bond_lengths_A": {"Si–Si": 2.362}, "band_gap_eV": {"HSE06": 0.964, "HSE06 with spin–orbit coupling": 0.961}, "HSE06_valleys_above_conduction_edge_eV": {"Δ": [0.16, 0.16, 0.0], "X": [0.31, 0.31, 0.16], "L": [1.12, 1.12, 1.12, 1.12], "Γ": [2.22]}, "r2SCAN_splitting_of_top_two_valence_bands_eV": 0.117, "structure_before_relaxing": {"cell_A": [[3.879, 0.0, 0.0], [0.0, 3.879, 0.0], [0.0, 0.0, 5.382]], "symbols": ["Si", "Si", "Si", "Si"], "positions_A": [[0.0, 0.0, 0.673], [1.94, 0.0, 2.018], [1.94, 1.94, 3.364], [0.0, 1.94, 4.709]]}, "structure_after_relaxing": {"cell_A": [[3.879, 0.0, 0.0], [0.0, 3.879, 0.0], [0.0, 0.0, 5.39]], "symbols": ["Si", "Si", "Si", "Si"], "positions_A": [[-0.0, 0.0, 0.674], [1.94, -0.0, 2.021], [1.94, 1.94, 3.369], [0.0, 1.94, 4.716]]}}, "superlattice_before_relaxing": {"cell_A": [[7.758, 0.0, 0.0], [0.0, 7.758, 0.0], [0.0, 0.0, 32.599]], "symbols": ["Si", "Si", "Si", "Ge", "Ge", "Si", "Si", "Si", "Si", "Si", "Si", "Si", "Ge", "Si", "Ge", "Si", "Si", "Si", "Si", "Si", "Ge", "Si", "Si", "Si", "Si", "Ge", "Ge", "Si", "Si", "Ge", "Si", "Si", "Si", "Si", "Si", "Ge", "Si", "Si", "Si", "Si", "Si", "Si", "Si", "Si", "Si", "Ge", "Ge", "Si", "Si", "Si", "Si", "Si", "Si", "Si", "Si", "Si", "Si", "Si", "Si", "Si", "Si", "Si", "Si", "Si", "Si", "Si", "Si", "Si", "Si", "Si", "Si", "Si", "Si", "Si", "Si", "Si", "Si", "Si", "Si", "Si", "Si", "Si", "Si", "Si", "Si", "Si", "Si", "Si", "Si", "Si", "Si", "Si", "Si", "Si", "Si", "Si"], "positions_A": [[0.004, 0.008, 0.691], [1.947, 7.756, 2.044], [1.967, 1.939, 3.381], [0.002, 1.931, 4.744], [0.004, 7.74, 6.189], [1.944, 0.024, 7.559], [1.944, 1.939, 8.907], [0.011, 1.937, 10.267], [0.024, 3.873, 0.664], [1.943, 3.882, 2.037], [1.944, 5.82, 3.403], [0.031, 5.826, 4.774], [0.025, 3.896, 6.16], [1.967, 3.855, 7.538], [1.947, 5.819, 8.914], [7.742, 5.822, 10.293], [3.875, 0.003, 0.685], [5.811, 0.023, 2.03], [5.79, 1.919, 3.407], [3.874, 1.955, 4.767], [3.875, 0.006, 6.167], [5.814, 7.755, 7.576], [5.816, 1.92, 8.933], [3.87, 1.933, 10.272], [3.856, 3.877, 0.659], [5.816, 3.854, 2.023], [5.815, 5.84, 3.431], [3.848, 5.802, 4.793], [3.855, 3.872, 6.14], [5.789, 3.883, 7.554], [5.812, 5.839, 8.94], [3.896, 5.826, 10.298], [0.004, 0.008, 11.643], [1.947, 7.756, 12.996], [1.967, 1.939, 14.334], [0.002, 1.931, 15.697], [0.024, 3.873, 11.617], [1.943, 3.882, 12.99], [1.944, 5.82, 14.356], [0.031, 5.826, 15.727], [3.875, 0.003, 11.638], [5.811, 0.023, 12.983], [5.79, 1.919, 14.359], [3.874, 1.955, 15.719], [3.856, 3.877, 11.612], [5.816, 3.854, 12.975], [5.815, 5.84, 14.383], [3.848, 5.802, 15.746], [0.0, 0.0, 17.103], [1.94, 0.0, 18.45], [1.94, 1.94, 19.798], [0.0, 1.94, 21.145], [0.0, 0.0, 22.493], [1.94, 0.0, 23.84], [1.94, 1.94, 25.188], [0.0, 1.94, 26.535], [0.0, 0.0, 27.883], [1.94, 0.0, 29.23], [1.94, 1.94, 30.578], [0.0, 1.94, 31.925], [0.0, 3.879, 17.103], [1.94, 3.879, 18.45], [1.94, 5.819, 19.798], [0.0, 5.819, 21.145], [0.0, 3.879, 22.493], [1.94, 3.879, 23.84], [1.94, 5.819, 25.188], [0.0, 5.819, 26.535], [0.0, 3.879, 27.883], [1.94, 3.879, 29.23], [1.94, 5.819, 30.578], [0.0, 5.819, 31.925], [3.879, 0.0, 17.103], [5.819, 0.0, 18.45], [5.819, 1.94, 19.798], [3.879, 1.94, 21.145], [3.879, 0.0, 22.493], [5.819, 0.0, 23.84], [5.819, 1.94, 25.188], [3.879, 1.94, 26.535], [3.879, 0.0, 27.883], [5.819, 0.0, 29.23], [5.819, 1.94, 30.578], [3.879, 1.94, 31.925], [3.879, 3.879, 17.103], [5.819, 3.879, 18.45], [5.819, 5.819, 19.798], [3.879, 5.819, 21.145], [3.879, 3.879, 22.493], [5.819, 3.879, 23.84], [5.819, 5.819, 25.188], [3.879, 5.819, 26.535], [3.879, 3.879, 27.883], [5.819, 3.879, 29.23], [5.819, 5.819, 30.578], [3.879, 5.819, 31.925]]}, "superlattice_after_relaxing": {"cell_A": [[7.758, 0.0, 0.0], [0.0, 7.758, 0.0], [0.0, 0.0, 32.599]], "symbols": ["Si", "Si", "Si", "Ge", "Ge", "Si", "Si", "Si", "Si", "Si", "Si", "Si", "Ge", "Si", "Ge", "Si", "Si", "Si", "Si", "Si", "Ge", "Si", "Si", "Si", "Si", "Ge", "Ge", "Si", "Si", "Ge", "Si", "Si", "Si", "Si", "Si", "Ge", "Si", "Si", "Si", "Si", "Si", "Si", "Si", "Si", "Si", "Ge", "Ge", "Si", "Si", "Si", "Si", "Si", "Si", "Si", "Si", "Si", "Si", "Si", "Si", "Si", "Si", "Si", "Si", "Si", "Si", "Si", "Si", "Si", "Si", "Si", "Si", "Si", "Si", "Si", "Si", "Si", "Si", "Si", "Si", "Si", "Si", "Si", "Si", "Si", "Si", "Si", "Si", "Si", "Si", "Si", "Si", "Si", "Si", "Si", "Si", "Si"], "positions_A": [[0.003, 0.004, 0.693], [1.95, 7.755, 2.039], [1.969, 1.938, 3.378], [0.001, 1.931, 4.739], [0.003, 7.741, 6.191], [1.945, 0.025, 7.564], [1.944, 1.94, 8.913], [0.011, 1.937, 10.272], [0.029, 3.877, 0.664], [1.944, 3.884, 2.038], [1.945, 5.821, 3.402], [0.032, 5.827, 4.773], [0.025, 3.897, 6.161], [1.968, 3.854, 7.541], [1.948, 5.819, 8.919], [7.742, 5.822, 10.3], [3.875, -0.002, 0.673], [5.807, 0.018, 2.024], [5.787, 1.919, 3.396], [3.875, 1.956, 4.765], [3.876, 0.007, 6.169], [5.814, 7.756, 7.582], [5.815, 1.919, 8.94], [3.869, 1.933, 10.28], [3.849, 3.882, 0.653], [5.814, 3.86, 2.014], [5.813, 5.84, 3.431], [3.847, 5.802, 4.795], [3.854, 3.871, 6.141], [5.788, 3.883, 7.56], [5.811, 5.84, 8.948], [3.896, 5.827, 10.308], [0.005, 0.008, 11.647], [1.943, 7.755, 13.007], [1.964, 1.941, 14.344], [0.006, 1.935, 15.728], [0.024, 3.872, 11.624], [1.943, 3.882, 12.998], [1.939, 5.818, 14.367], [0.03, 5.822, 15.75], [3.874, 0.005, 11.648], [5.815, 0.025, 12.987], [5.794, 1.915, 14.372], [3.872, 1.936, 15.728], [3.856, 3.876, 11.621], [5.816, 3.852, 12.986], [5.82, 5.844, 14.389], [3.85, 5.821, 15.748], [0.011, -0.02, 17.111], [1.944, 0.001, 18.454], [1.94, 1.941, 19.797], [-0.003, 1.94, 21.138], [-0.001, -0.0, 22.486], [1.939, 0.0, 23.836], [1.94, 1.94, 25.185], [-0.001, 1.94, 26.532], [-0.002, 0.0, 27.878], [1.938, -0.001, 29.219], [1.938, 1.934, 30.566], [0.009, 1.934, 31.926], [0.006, 3.898, 17.103], [1.943, 3.877, 18.446], [1.943, 5.817, 19.795], [-0.001, 5.818, 21.138], [-0.001, 3.879, 22.488], [1.939, 3.879, 23.836], [1.94, 5.819, 25.185], [-0.001, 5.818, 26.532], [-0.001, 3.879, 27.881], [1.938, 3.881, 29.229], [1.936, 5.825, 30.573], [0.004, 5.825, 31.932], [3.869, 0.002, 17.09], [5.815, -0.005, 18.434], [5.818, 1.939, 19.783], [3.882, 1.94, 21.14], [3.88, 0.001, 22.489], [5.819, -0.0, 23.837], [5.819, 1.94, 25.184], [3.88, 1.94, 26.533], [3.881, -0.0, 27.88], [5.82, 0.001, 29.232], [5.82, 1.939, 30.584], [3.869, 1.936, 31.92], [3.874, 3.876, 17.082], [5.816, 3.883, 18.434], [5.815, 5.818, 19.789], [3.88, 5.818, 21.143], [3.881, 3.878, 22.489], [5.819, 3.879, 23.837], [5.819, 5.818, 25.184], [3.88, 5.818, 26.533], [3.88, 3.88, 27.883], [5.82, 3.879, 29.233], [5.822, 5.82, 30.582], [3.875, 5.823, 31.917]]}, "run_times": ["r²SCAN+rVV10 relaxation of a strained layer in VASP, 2 runs (4 to 32 atoms): 111 to 1,095 s each on 16 vCPUs (AMD EPYC, Intel Xeon).", "r²SCAN and HSE06 levels of a strained layer in VASP, 2 runs (4 to 32 atoms): 34 to 1,542 s each on 16 vCPUs (AMD EPYC, Intel Xeon).", "r²SCAN levels of a strained layer, without and with spin–orbit coupling, in VASP, 2 runs (4 to 32 atoms): 35 to 342 s each on 16 vCPUs (Intel Xeon).", "r²SCAN relaxation of the superlattice in VASP (96 atoms): 322 s on 60 vCPUs (AMD EPYC)."]}